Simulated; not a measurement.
{"formula": "La3CuGaSe7", "space_group": "P6_3", "property": "orbital make-up of the electronic states", "method": {"name": "r²SCAN+rVV10, with Löwdin's projections of the states", "program": "our DFT code", "known_error": "In our tests on 61 crystals, our DFT code and VASP agreed within 0.05 eV on a centre and 1 point on a share nine times in ten, but another choice of orbitals often changes a share by 10 to 60% of itself, and typically moves a centre by 0.1 eV, or by 0.3 for an early metal's d and 0.7 for a metal's p."}, "notes": ["Our DFT code projects the states on free atoms' orbitals, made orthogonal by Löwdin's method, and our own script averages over energy, so counts and shares are approximate.", "A shell's centre is the mean energy of the middle 80% of its filled states, over all its element's atoms, and its marks are the means around their 10% and 90% points. Its count includes its share of the bonds, so a formally empty shell has one too.", "Energies are from the Fermi level, and states are counted down to −12 eV, or −17 for La 5d, Ga 4s, Ga 4p and Se 4p. A shell may have gaps between its marks, so its centre is a mean and needn't be a level. Weight in a distant band can pull a mark far out, and the centre too.", "Densities of states are of both spins, and are converged to about 5%, except beside narrow peaks and in dips. Those at the Fermi level are averaged over about 0.1 eV, so beside a steep edge they take in its tail.", "The rest of the states lies in shells that aren't named, such as most elements' outer s, or in no orbital, as between the atoms. Most metals' empty p shells aren't projected on, so their neighbours' counts and shares take in part of that weight.", "The d shell of La is wide enough to take in part of the neighbours' states, so its weight in the filled states and at the Fermi level can be too high.", "The f shell of La is empty in the free atom, so its count is mixed in from other states, and its weight in the filled states and at the Fermi level depends much on the projection.", "These states are calculated without spin–orbit coupling, which would split Se 4p."], "structure": {"cell": {"a": 10.644, "c": 6.172}, "sites": [["La", "6c", 0.1383, 0.3662, 0], ["Cu", "2a", 0, 0, 0.4756], ["Ga", "2b", "1/3", "2/3", 0.5867], ["Se", "2b", "1/3", "2/3", 0.2049], ["Se", "6c", 0.0932, 0.5759, 0.7322], ["Se", "6c", 0.0954, 0.2522, 0.4868]], "relaxed_in": "r²SCAN+rVV10", "starting_structure": "a calculated one from the Materials Project"}, "values": {"filled_shells": {"La 5d": {"electrons_per_atom": 1.8, "centre_eV": null, "lower_mark_eV": null, "upper_mark_eV": -0.8}, "La 4f": {"electrons_per_atom": 0.2, "centre_eV": -1.24, "lower_mark_eV": -3.3, "upper_mark_eV": -0.2}, "Cu 3d": {"electrons_per_atom": 9.7, "centre_eV": -1.87, "lower_mark_eV": -3.2, "upper_mark_eV": -0.6}, "Ga 4s": {"electrons_per_atom": 1.0, "centre_eV": -7.16, "lower_mark_eV": -12.8, "upper_mark_eV": -4.2}, "Ga 4p": {"electrons_per_atom": 1.8, "centre_eV": null, "lower_mark_eV": null, "upper_mark_eV": -1.6}, "Se 4p": {"electrons_per_atom": 4.6, "centre_eV": -2.05, "lower_mark_eV": -4.1, "upper_mark_eV": -0.5}}, "states_at_the_fermi_level_per_eV_per_atom": 0.47, "mean_states_per_eV_per_atom_in_ranges_from_the_fermi_level": {"−1.5 to 0 eV": 1.02, "−0.3 to 0 eV": 0.68, "0 to 0.3 eV": 0.28, "0 to 1.5 eV": 0.056}, "shares_at_the_fermi_level_percent": {"Se 4p": 74, "Cu 3d": 14, "La 5d": 5, "La 4f": 4, "the rest": 3}, "states_at_the_fermi_level_per_eV_per_atom_of_its_element": {"La 5d": 0.09, "La 4f": 0.076, "Cu 3d": 0.81, "Ga 4s": 0.009, "Ga 4p": 0.026, "Se 4p": 0.6}}, "ground_state": {"method": "r²SCAN+rVV10", "program": "our DFT code", "energy_above_hull_meV_per_atom": 23, "magnetic_order": "none"}, "notes_on_the_results": {"notes": ["Part of La 5d lies far down, among the s bands, which pull its lower mark down to −11.2 eV, and can pull its centre too, which comes out at −3.04 eV, so neither is given as a value.", "Part of Ga 4p lies far down, among the s bands, which pull its lower mark down to −12.6 eV, and can pull its centre too, which comes out at −5.66 eV, so neither is given as a value.", "Within 1.5 eV of the Fermi level the density of states, per eV and atom and averaged over about 0.1 eV, is highest (1.35) at −1.15 eV. Within 1.5 eV of the Fermi level it is lowest (0.000) at +1.30 eV.", "The remaining notes are on the crystal's structure and ground state.", "The ground state's Fermi level lies about 0.3 eV below a gap of about 1.9 eV, with 2 holes between them for every 24 atoms."]}, "run_times": {"this_property": ["Our DFT code, r²SCAN+rVV10 single point with density of states (24 atoms, 96 k-points, 539-point k-mesh for the density of states): 2.9 min on 16 vCPUs (AMD EPYC)."]}}